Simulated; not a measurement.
{"formula": "Sr2ZnBiP", "space_group": "P2_1/m", "property": "refractive index and optical absorption", "method": {"name": "r²SCAN+rVV10 by independent particles, moved to HSE06's gap, without excitons, local fields, phonons or spin–orbit coupling", "program": "dft", "known_error": "In our tests on 54 crystals with direct gaps over 1.2 eV, it missed the refractive index measured below the gap by 3% on average, while Abbe numbers were about a quarter too high, and absorption near the edge was often only half the measured."}, "notes": ["If p, d or f levels of Bi form a band edge, spin–orbit coupling mixes them, which can shrink the spread between polarisations.", "The onsets share the error of HSE06's gap. In our tests on 56 compounds of Tl, Pb or Bi, HSE06 without spin–orbit coupling missed the measured gap by 0.5 eV on average, and was usually too wide.", "The remaining notes are on the crystal's structure and ground state.", "Without spin–orbit coupling, the gap in r²SCAN+rVV10 of a compound of Pb, Bi or Po can be far wider than the real one, as it is in PbTe and Bi₂Te₃.", "With spin–orbit coupling a gap in r²SCAN+rVV10 is usually too narrow, so it needn't be nearer the real one than the gap without."], "caution": "Some of these results are doubtful; see the notes after them.", "values": {"refractive_index_at_long_wavelengths": 3.23, "electronic_permittivity": 10.5, "refractive_index_at_589_nm": 4.05, "refractive_index_at_589_nm_by_polarisation": {"along b": 4.3, "at 8° from c": 3.74, "nearly perpendicular to the bc plane": 4.25}, "birefringence_at_long_wavelengths": 0.769, "birefringence_at_589_nm": 0.552, "abbe_number": null, "onset_of_direct_absorption_at_1_per_μm_eV": 0.95, "onset_above_band_gap_eV": 0.12, "onset_of_direct_absorption_at_10_per_μm_eV": 1.76, "direct_absorption_at_589_nm_per_μm": 27, "efficiency_of_an_ideal_solar_cell_0.5_μm_thick_by_direct_absorption_percent": 23.8}, "structure": {"cell": {"a": 7.585, "b": 4.484, "c": 9.378, "beta": 106.74}, "sites": [["Sr", "2e", 0.1946, 0.25, 0.3932], ["Sr", "2e", 0.2259, 0.25, 0.9733], ["Zn", "2e", 0.5191, 0.25, 0.74], ["Bi", "2e", 0.6938, 0.25, 0.3014], ["P", "2e", 0.8286, 0.25, 0.8235]], "relaxed_in": "r²SCAN+rVV10", "starting_structure": "a calculated one from the Alexandria database"}, "ground_state": {"method": "r²SCAN+rVV10", "program": "dft", "energy_above_hull_meV_per_atom": 3, "magnetic_order": "none"}, "notes_on_the_results": {"notes": ["Every transition is moved up by 0.15 eV, which makes the least direct gap 0.84 eV, as in HSE06. That is also its band gap.", "The transition across r²SCAN+rVV10's least direct gap, at Γ, is allowed: its Kane energy 2|p|²/m is 3.59 eV, as a mean over polarisations.", "Some polarisation reaches 1 per μm at 0.86 eV, and at 1.83 eV all of them do, a spread of 0.97 eV. The first polarisation lies along b and the last at 15° from c, 90° apart.", "Up to 8 eV, the mean ε₂, smoothed by 0.1 eV, has a peak of 13 at 2.6 eV.", "Light of 589 nm lies above the direct gap, so the index there is the real part of a complex one, which we haven't tested and which can change fast with the wavelength. The mean index doesn't rise from 656 nm to 486, where it is 4.13 and 3.53, so it has no Abbe number.", "Sunlight (AM1.5G) offers 52.6 mA/cm² above the band gap of 0.84 eV, of which a film 500 nm thick on a mirror, with no reflection at its front, absorbs 47.0. With only the radiative loss of a perfect absorber with that gap, a film's efficiency would be 23.8%.", "Spin–orbit coupling, which is left out, narrows the least direct gap by 0.17 eV, and may move the onsets by as much."]}, "run_times": {"this_property": ["HSE06 single point with band energies (10 atoms, 50 k-points, bands at 6 k-points): 35 s on 16 vCPUs (AMD EPYC).", "r²SCAN+rVV10 single point with independent-particle optics, 2 runs (10 atoms, 120 k-points): 52 s (1 k-point for the optics, 37 empty bands) and 17 min (74 empty bands, k·p interpolation between the k-points) on 4 vCPUs (AMD EPYC).", "Together these used 79 vCPU-minutes."]}}